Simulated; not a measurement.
{"formula": "Y2RuIn", "space_group": "P4/mmm", "property": "plasma frequency and Fermi velocity", "method": {"name": "r²SCAN", "program": "The DFT code and BoltzTraP2 26.3.1", "known_error": "In our tests on 28 metals, its plasma frequencies missed the measured ones by 13% in the median and were mostly too high, most of all in the magnets Fe and FeSn, at 1.7 and 2.6 times the measured."}, "notes": ["BoltzTraP2 interpolated the bands from 196 irreducible k-points. The sums over the Fermi surface are at 300 K, without spin–orbit coupling. The plasma frequency is Drude's, unscreened. All electrons are taken to have one mean free path λ, which isn't calculated. Correlations that make electrons heavier are left out."], "values": {"plasma_frequency_eV": 4.37, "rms_fermi_velocity_1e5_m_per_s": 6.53, "resistivity_times_mean_free_path_1e-16_ohm_m2": 17.4, "lowest_plasma_frequency_eV": 3.93, "highest_plasma_frequency_eV": 5.13, "resistivity_times_mean_free_path_along_best_axis_1e-16_ohm_m2": 12.8, "resistivity_times_mean_free_path_along_worst_axis_1e-16_ohm_m2": 21.2}, "structure": {"cell": {"a": 3.489, "c": 7.617}, "sites": [["Y", "2g", 0, 0, 0.2139], ["Ru", "1c", 0.5, 0.5, 0], ["In", "1d", 0.5, 0.5, 0.5]], "relaxed_in": "r²SCAN", "starting_structure": "a calculated one, made by putting other elements into a structure from the Materials Project or the Crystallography Open Database and relaxing it with the learned potential PET-OMat"}, "ground_state": {"method": "r²SCAN", "program": "dft", "energy_above_hull_meV_per_atom": 0, "magnetic_order": "none"}, "notes_on_the_results": {"notes": ["The plasma frequency is 3.93 eV in the ab plane and 5.13 along c, with a root mean square of 4.37. On their own k-mesh, these sums have 0.40 states per eV and atom at the Fermi level.", "The resistivity times λ is 21.2 × 10⁻¹⁶ Ω m² in the ab plane and 12.8 along c, with a harmonic mean of 17.4."]}, "run_times": {"this_property": ["r²SCAN single point with band energies, 3 runs (4 atoms, 486 k-points): from 6 s (bands at 90 k-points) to 17 s (bands at 320 k-points) on 4 vCPUs (AMD EPYC), summing to 38 s.", "BoltzTraP2, band interpolation and Boltzmann transport, 2 runs (4 atoms, 3 bands): 6 s (90 irreducible k-points) and 8 s (196 irreducible k-points) on 4 vCPUs (Intel Xeon).", "Together these used 3.5 vCPU-minutes."]}}